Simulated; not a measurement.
{"formula": "MgHg2S3", "space_group": "Cmc2_1", "property": "point defect", "of": {"defect": "Li on Hg's site"}, "method": {"name": "r²SCAN+rVV10 supercell at one k-point, searched from several starting structures in PBEsol, corrected for its size, and set against HSE06's band edges", "program": "VASP 6.6.1, with our DFT code for the band edges and the permittivity, and pydefect 0.10.1 for the correction", "known_error": "Twenty-four acceptors' levels were 0.26 eV from measured ones on average, and mostly too deep; formation energies were 0.5 eV off for Schottky and Frenkel pairs, nearly all in halides, and a like calculation of neutral oxygen vacancies was 0.8 eV off."}, "notes": ["Charges from +3 to −1 were calculated, in a supercell of 48 atoms whose images lie 9.8 Å apart. There, at one mean-value k-point, away from Γ, VASP relaxed 15 defect structures with PBEsol, and then, with r²SCAN+rVV10, the best at each charge that the defect held. A relaxation stops, often at its first step in the second functional, once it is predicted to gain under 4 meV more in the first or 8 meV in the second, and that gain is counted. One that runs out of steps may have up to 50 meV left. The size correction (after Kumagai and Oba) uses a static permittivity of 12.3 to 14.3 by axis.", "The remaining notes are on the crystal's structure and ground state.", "Without spin–orbit coupling, a narrow gap in r²SCAN+rVV10 of a compound of Sb, Te, Hg or Tl can be too wide as well as too narrow."], "caution": "Some of these results are doubtful; see the notes after them.", "structure": {"cell": {"a": 12.297, "b": 7.113, "c": 6.719}, "sites": [["Mg", "4a", 0, 0.1656, 0], ["Hg", "8b", 0.1652, 0.3282, 0.4989], ["S", "4a", 0, 0.1514, 0.3625], ["S", "8b", 0.1608, 0.3306, 0.8799]], "relaxed_in": "r²SCAN+rVV10", "starting_structure": "a calculated one from the Alexandria database"}, "values": {"host_band_gap_eV": 1.75, "stable_charges": [1, -1], "further_charges_may_be_stable": true, "transition_levels": [{"charges": "+1/-1", "above_valence_band_eV": 0.16, "below_conduction_band_eV": 1.59}], "formation_energy_with_fermi_level_at_valence_band_top_eV": {"+1": 0.88, "-1": 1.19}, "formation_energy_with_fermi_level_in_mid_gap_eV": 0.32, "growth_for_these_energies": {"favours_the_defect": "most", "chemical_potentials_from_elements_at_0_K_eV": {"Li": -2.26, "Hg": -0.47}, "in_equilibrium_with": ["the phases into which the crystal would decompose, in its place", "solid HgS from the Materials Project", "solid MgS from the Materials Project", "solid Li₂S from the Materials Project", "solid MgS₂ (structure by analogy)"]}}, "ground_state": {"method": "r²SCAN+rVV10", "program": "our DFT code", "energy_above_hull_meV_per_atom": 53, "magnetic_order": "none"}, "notes_on_the_results": {"notes": ["Aligned by the mean electrostatic potential, HSE06's valence-band top lies 0.37 eV below r²SCAN+rVV10's, and its conduction-band bottom 0.25 eV above r²SCAN+rVV10's, whose gap is 1.13 eV with the supercell's settings. These values leave out spin–orbit coupling, which narrows the ground state's gap by 0.03 eV. Unless it is said below, a deep level stays put while those edges move, so its depth changes by that edge's shift.", "The level (+1/−1) takes more than one electron at once, but there the charge 0 lies 0.08 eV higher with its hole self-trapped (and its self-interaction taken out), so near that a negative U isn't shown.", "At a charge of −1, it has 4 S at 2.43 to 2.46 Å, where Hg had 4 S at 2.56 Å. At a charge of +1, it has 4 S at 2.31 to 2.42 Å, where Hg had 4 S at 2.56 Å, and lies 0.4 Å off the site, and 2 S atoms have moved 1.0 to 1.1 Å off their sites, and two S have formed a bond of 2.12 Å.", "These energies put the crystal 53 meV per atom above its competing phases of other formulas, so it is taken as level with them, which narrows the chemical potentials' range or fixes them.", "These further numbers aren't settled. The distortion that traps the hole costs 0.77 eV, so that its light would peak at 0.90 eV.", "With the Fermi level at the valence-band top, the formation energy is 1.11 eV at a charge of 0. By these runs that charge is never stable.", "With the Fermi level less than 0.56 eV below the conduction-band bottom its energy is below zero, so it would form until it had pushed the Fermi level back. No growth is in equilibrium with so unstable a crystal. Its own atoms' chemical potentials are on average 0.05 eV higher than those that are used, and one element's may be many times that, which would shift the formation energies, but not the levels.", "The level (+1/−1) lies inside r²SCAN's own valence band, and would leave the gap if it moved with that edge to HSE06's. This Li has no valence electron left to give once the defect's charge is −1, so at +1 the further holes are on the host's atoms. Only the nearest neighbours are listed, so longer bonds may be left out."]}, "run_times": {"this_property": ["Our DFT code, r²SCAN single point, 2 runs (12 atoms): 12 s (36 k-points) and 14 s (128 k-points) on 4 vCPUs (AMD EPYC).", "Our DFT code, r²SCAN single point with band energies, 2 runs (12 atoms, 36 k-points): 11 s (bands at 4 k-points) and 29 s (bands at 57 k-points) on 4 vCPUs (AMD EPYC).", "Our DFT code, HSE06 single point (12 atoms, 64 k-points): 79 s on 16 vCPUs (AMD EPYC).", "Our DFT code, r²SCAN single point with band energies (12 atoms, 64 k-points, bands at 4 k-points): 18 s on 4 vCPUs (AMD EPYC).", "Our DFT code, r²SCAN DFPT Γ-point phonons, permittivity and Born charges with their ground state (12 atoms, 96 k-points, 288-point k-mesh for the density and further k-points of its own for the field's response): 2.7 min on 16 vCPUs (AMD EPYC).", "pydefect, finite-size charge corrections, 17 runs: 2 to 4 s each on 4 vCPUs (AMD EPYC), summing to 41 s.", "Its runs, timed or not, include those on the perfect crystal, and any on an element, but not those behind its hull of competing phases."]}}